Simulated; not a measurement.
{"material": "amorphous Ti₁O₁.₄₅N₀.₃₆ on monolayer MoSe₂", "family": "amorphous insulators on monolayer channels", "design": {"channel": "MoSe2", "host": "Ti", "guest": null, "share": 0.3, "nitrogen": 0.2}, "what": "one periodic stack of amorphous Ti₁O₁.₄₅N₀.₃₆ and monolayer MoSe₂, with two interfaces", "formula": "Mo12Ti45H8N18O67Se24", "method": "A stack is periodic, with one perfect trigonal prismatic sheet of 12 formula units between the two faces of a film of the insulator. The film was melted and quenched alone by the learned potential PET-MAD, with every mass set to 25 u, and four hydrogens on each face, which extra anions balance (two H₂O in an oxide). Restraints kept it within 21 Å, the anions apart, and each hydrogen on an anion near its face. That potential, with D3's dispersion, laid the sheet on the film and set the stack's height. Then r²SCAN+rVV10 relaxed its atoms for up to about eight steps at Γ, and r²SCAN at one other k-point lined up the sheet and the film's middle by the potentials at their atoms. The insulator's edges are medians over 6 cells of the glass alone, which PET-MAD quenched and r²SCAN relaxed. They are from PBE0 with 1/ε∞ of exact exchange, in one snapshot of PET-MAD's zero-point and 300 K vibrations. The sheet is cut from the 2H crystal, as r²SCAN+rVV10 relaxes that. Its edges are the free sheet's in HSE06, each moved as spin–orbit coupling moves r²SCAN's. The code is our DFT code, but for the crystal, the spin–orbit shifts and the glass's ε∞, which are VASP's.", "check_against_measurements": {"summary": "This method failed its check, against 20 barriers for holes by photoemission on MoS₂ and WS₂ of one or more layers. A change of insulator was 1.31 eV off (root mean square), where 0.5 was allowed and predicting no change gives 1.28. The values were 1.0 eV off, and the worst, one each of TiO₂ and ZnO, 2.5 eV. Three changes of channel on silica were 0.95 eV off, against 0.57. Six conduction edges by internal photoemission were from 0.4 eV too low to 1.4 eV too high. These figures are from before hydrogen was tethered to the anions in the melt. The channel's gap, which the barrier for electrons subtracts, is unchecked, as are the density, the permittivity and the bonds.", "properties": {}}, "caveats": ["The barriers rest on the dipoles of the film's faces, which the potential and the assumed amount of hydrogen set, and the standard errors leave that out. The potential feels no long-range field, and nothing keeps a film unpolarised. So a stack's barriers are for the film's middle, between faces whose own can differ by 2 eV. An insulator that is grown on a sheet may meet it quite differently, and its screening of the sheet's gap isn't included.", "A stack has a gap if r²SCAN gives it over 0.3 eV at its one k-point. The others are averaged in, and the mean is unsound if they are the majority.", "By our own rule, a cell is partly crystallised if its cations' strongest Bragg peak is over half a perfect crystal's. Glassy ones have 0.15 to 0.4 of it, and some lie between.", "The hybrid's gaps of these glasses can miss those of real films by about 2 eV either way. Silica's is 9.9 eV against a measured 8.9 (Afanas'ev and Stesmans, 2000).", "The quick quench leaves defects in some films, such as molecules of water, or silicon with under four anions."], "this_stack": {"electron_barrier_ev": -0.105, "hole_barrier_ev": 1.743, "r2scan_gap_at_one_k_point_ev": 1.392}, "mean_of_all_stacks": {"electron_barrier_ev": -0.059, "hole_barrier_ev": 1.697, "percent_with_a_gap": 100.0}, "partly_crystallised": false, "strongest_bragg_peak_of_the_cations": 0.376, "closest_pair_across_without_hydrogen": {"atoms": "Se–O", "angstrom": 2.91}, "hydrogens_on_no_anion": 0, "oxygens_with_two_or_more_hydrogens": 1, "quench_ps": 14.7, "structure_from_learned_potential": {"lattice_angstrom": [[11.46, 0.0, 0.0], [-5.73, 9.924, 0.0], [0.0, 0.0, 23.499]], "sites_fractional": [["Mo", 0.1772, 0.6507, 0.0698], ["Se", 0.844, 0.318, 0.9981], ["Se", 0.8447, 0.3135, 0.1364], ["Mo", 0.3444, 0.9862, 0.0701], ["Se", 0.0091, 0.6504, 0.9998], ["Se", 0.0101, 0.6506, 0.1401], ["Mo", 0.1773, 0.1514, 0.0693], ["Se", 0.8444, 0.8177, 0.999], ["Se", 0.8433, 0.8186, 0.14], ["Mo", 0.3439, 0.4851, 0.0694], ["Se", 0.0116, 0.1508, 0.9979], ["Se", 0.0108, 0.1518, 0.1393], ["Mo", 0.5128, 0.818, 0.0701], ["Se", 0.1791, 0.4865, 0.9981], ["Se", 0.1769, 0.4841, 0.1399], ["Mo", 0.5108, 0.3184, 0.0693], ["Se", 0.1772, 0.9837, 0.9992], ["Se", 0.1768, 0.9852, 0.1402], ["Mo", 0.677, 0.6514, 0.0694], ["Se", 0.3443, 0.3187, 0.9988], ["Se", 0.3438, 0.3185, 0.1397], ["Mo", 0.8445, 0.985, 0.0691], ["Se", 0.5109, 0.6514, 0.9989], ["Se", 0.5103, 0.6504, 0.1402], ["Mo", 0.6755, 0.1489, 0.0683], ["Se", 0.3471, 0.8197, 0.0013], ["Se", 0.3447, 0.8183, 0.1398], ["Mo", 0.8431, 0.484, 0.0692], ["Se", 0.5094, 0.1514, 0.9986], ["Se", 0.512, 0.1525, 0.1398], ["Mo", 0.0105, 0.8179, 0.0699], ["Se", 0.6775, 0.4849, 0.9987], ["Se", 0.6767, 0.4852, 0.1395], ["Mo", 0.0135, 0.3182, 0.0679], ["Se", 0.6775, 0.9832, 0.9983], ["Se", 0.6785, 0.9853, 0.1399], ["O", 0.1853, 0.7502, 0.8914], ["Ti", 0.8338, 0.3835, 0.3127], ["O", 0.3952, 0.5948, 0.4901], ["O", 0.242, 0.5911, 0.5807], ["Ti", 0.6119, 0.7301, 0.6547], ["O", 0.2018, 0.1805, 0.6872], ["Ti", 0.2534, 0.1875, 0.518], ["Ti", 0.8441, 0.5906, 0.786], ["O", 0.3098, 0.8658, 0.469], ["O", 0.5497, 0.1353, 0.7475], ["Ti", 0.4407, 0.4717, 0.4477], ["Ti", 0.269, 0.5891, 0.6644], ["Ti", 0.9647, 0.9575, 0.4433], ["Ti", 0.3611, 0.3022, 0.6427], ["O", 0.9677, 0.1137, 0.4062], ["O", 0.1326, 0.6395, 0.6651], ["O", 0.1474, 0.3738, 0.5291], ["Ti", 0.8053, 0.2862, 0.5209], ["Ti", 0.5863, 0.294, 0.7053], ["O", 0.062, 0.7211, 0.547], ["Ti", 0.7406, 0.8327, 0.3277], ["Ti", 0.2563, 0.4679, 0.8056], ["O", 0.0392, 0.4947, 0.3205], ["O", 0.909, 0.8535, 0.3766], ["O", 0.2047, 0.7836, 0.7846], ["Ti", 0.9366, 0.1472, 0.3265], ["O", 0.1614, 0.6152, 0.4707], ["O", 0.7079, 0.3827, 0.5186], ["O", 0.4348, 0.7396, 0.6642], ["O", 0.4233, 0.1097, 0.3803], ["O", 0.6565, 0.1115, 0.4253], ["O", 0.4661, 0.6268, 0.8142], ["Ti", 0.616, 0.1152, 0.3491], ["Ti", 0.1077, 0.7545, 0.7183], ["Ti", 0.4279, 0.7619, 0.3106], ["O", 0.7828, 0.6127, 0.5574], ["O", 0.9855, 0.7154, 0.2929], ["Ti", 0.0032, 0.2102, 0.7088], ["O", 0.8388, 0.151, 0.7382], ["N", 0.6746, 0.8626, 0.7233], ["N", 0.8995, 0.6722, 0.4531], ["Ti", 0.368, 0.7359, 0.4616], ["O", 0.3024, 0.9155, 0.7006], ["O", 0.8334, 0.456, 0.2442], ["O", 0.9709, 0.9995, 0.721], ["Ti", 0.2849, 0.2323, 0.765], ["O", 0.1435, 0.2896, 0.768], ["Ti", 0.3191, 0.0188, 0.4439], ["O", 0.6477, 0.1322, 0.5523], ["O", 0.3181, 0.5604, 0.2945], ["O", 0.0449, 0.3771, 0.6821], ["O", 0.586, 0.4021, 0.6307], ["N", 0.9582, 0.3779, 0.4678], ["O", 0.8606, 0.9854, 0.2899], ["N", 0.1483, 0.5001, 0.8489], ["O", 0.0969, 0.8671, 0.6506], ["Ti", 0.545, 0.5114, 0.7725], ["Ti", 0.1172, 0.6795, 0.3064], ["Ti", 0.0789, 0.493, 0.5368], ["Ti", 0.2645, 0.4137, 0.3336], ["O", 0.6959, 0.9056, 0.3859], ["Ti", 0.0935, 0.6205, 0.8316], ["O", 0.8938, 0.5941, 0.6443], ["N", 0.9826, 0.5569, 0.7514], ["N", 0.8036, 0.8911, 0.4873], ["O", 0.7899, 0.7551, 0.6628], ["N", 0.5319, 0.6018, 0.7103], ["O", 0.3887, 0.7404, 0.3881], ["Ti", 0.5638, 0.9729, 0.5815], ["O", 0.2824, 0.5871, 0.7443], ["Ti", 0.8867, 0.0236, 0.5597], ["Ti", 0.9542, 0.4741, 0.6811], ["Ti", 0.0563, 0.0274, 0.6471], ["N", 0.5498, 0.8657, 0.4959], ["N", 0.1327, 0.9468, 0.4531], ["N", 0.9126, 0.4049, 0.5773], ["Ti", 0.3064, 0.9966, 0.63], ["Ti", 0.4794, 0.7266, 0.7527], ["Ti", 0.0406, 0.5058, 0.4048], ["O", 0.4351, 0.1606, 0.6521], ["N", 0.1057, 0.2597, 0.2948], ["O", 0.9621, 0.7672, 0.7501], ["N", 0.9674, 0.1207, 0.6267], ["O", 0.9557, 0.9078, 0.5801], ["Ti", 0.3772, 0.9837, 0.772], ["Ti", 0.4851, 0.2907, 0.3623], ["O", 0.5279, 0.9598, 0.3147], ["O", 0.6132, 0.0269, 0.6558], ["Ti", 0.0565, 0.273, 0.4619], ["O", 0.9159, 0.5875, 0.8523], ["O", 0.2226, 0.1006, 0.5933], ["O", 0.4969, 0.8989, 0.7733], ["O", 0.7589, 0.3506, 0.6723], ["N", 0.0935, 0.7016, 0.3849], ["O", 0.3921, 0.9634, 0.8597], ["O", 0.6955, 0.8953, 0.5869], ["Ti", 0.909, 0.6864, 0.3667], ["O", 0.7306, 0.6498, 0.3321], ["O", 0.8521, 0.1388, 0.5053], ["O", 0.3752, 0.349, 0.556], ["O", 0.5615, 0.4028, 0.4251], ["O", 0.6217, 0.6144, 0.4769], ["N", 0.3743, 0.3758, 0.8217], ["Ti", 0.8257, 0.8244, 0.7336], ["Ti", 0.6551, 0.0219, 0.727], ["N", 0.6216, 0.2875, 0.3152], ["O", 0.2944, 0.083, 0.7861], ["Ti", 0.6248, 0.7582, 0.5213], ["N", 0.8095, 0.2109, 0.3243], ["O", 0.3702, 0.3207, 0.3239], ["Ti", 0.3398, 0.4946, 0.5685], ["O", 0.5302, 0.6366, 0.5835], ["O", 0.2716, 0.3014, 0.454], ["O", 0.3842, 0.9295, 0.5852], ["Ti", 0.734, 0.5418, 0.4804], ["O", 0.8511, 0.4818, 0.3793], ["O", 0.7307, 0.6745, 0.789], ["N", 0.3105, 0.4418, 0.6434], ["O", 0.4215, 0.5253, 0.384], ["O", 0.6727, 0.4352, 0.7644], ["O", 0.1344, 0.3998, 0.3974], ["O", 0.3797, 0.1453, 0.498], ["N", 0.4403, 0.3404, 0.7208], ["O", 0.2874, 0.7716, 0.2772], ["Ti", 0.7102, 0.9941, 0.4531], ["Ti", 0.0912, 0.7608, 0.4669], ["Ti", 0.7467, 0.4507, 0.6003], ["O", 0.0583, 0.1131, 0.505], ["Ti", 0.953, 0.7434, 0.5953], ["O", 0.5853, 0.7645, 0.2876], ["H", 0.6717, 0.5801, 0.3066], ["H", 0.5918, 0.2741, 0.2735], ["H", 0.1331, 0.2154, 0.2637], ["H", 0.8265, 0.4081, 0.2093], ["H", 0.3953, 0.3725, 0.8637], ["H", 0.4582, 0.9349, 0.8629], ["H", 0.3041, 0.8802, 0.8746], ["H", 0.2091, 0.7111, 0.9221]]}, "structure_after_r2scan": {"lattice_angstrom": [[11.46, 0.0, 0.0], [-5.73, 9.924, 0.0], [0.0, 0.0, 23.499]], "sites_fractional": [["Mo", 0.1959, 0.6137, 0.0703], ["Se", 0.863, 0.281, 0.999], ["Se", 0.8637, 0.2775, 0.1384], ["Mo", 0.3631, 0.9483, 0.0703], ["Se", 0.0273, 0.6129, 0.0002], ["Se", 0.0299, 0.6147, 0.141], ["Mo", 0.1963, 0.1139, 0.0698], ["Se", 0.8639, 0.7817, 0.999], ["Se", 0.8624, 0.7813, 0.1408], ["Mo", 0.363, 0.4486, 0.0698], ["Se", 0.0303, 0.1141, 0.9987], ["Se", 0.0305, 0.1147, 0.1406], ["Mo", 0.5313, 0.781, 0.0703], ["Se", 0.1971, 0.4488, 0.9986], ["Se", 0.1965, 0.4475, 0.1409], ["Mo", 0.5292, 0.2811, 0.0692], ["Se", 0.1963, 0.9473, 0.9994], ["Se", 0.1965, 0.9479, 0.1411], ["Mo", 0.6959, 0.615, 0.0694], ["Se", 0.3623, 0.2814, 0.9988], ["Se", 0.363, 0.2815, 0.1403], ["Mo", 0.8633, 0.9484, 0.0698], ["Se", 0.5296, 0.6148, 0.9988], ["Se", 0.5298, 0.6141, 0.141], ["Mo", 0.6949, 0.1125, 0.0694], ["Se", 0.3651, 0.7815, 0.0006], ["Se", 0.3641, 0.7811, 0.1408], ["Mo", 0.8618, 0.4474, 0.0702], ["Se", 0.5289, 0.1139, 0.9988], ["Se", 0.5302, 0.1155, 0.1407], ["Mo", 0.0299, 0.7812, 0.0703], ["Se", 0.6965, 0.4482, 0.9986], ["Se", 0.6934, 0.448, 0.1396], ["Mo", 0.032, 0.2813, 0.0692], ["Se", 0.6965, 0.9469, 0.9989], ["Se", 0.6967, 0.9478, 0.141], ["O", 0.1934, 0.7618, 0.891], ["Ti", 0.8281, 0.3918, 0.3136], ["O", 0.3811, 0.5971, 0.4892], ["O", 0.236, 0.5985, 0.5811], ["Ti", 0.6036, 0.7344, 0.6542], ["O", 0.2044, 0.1887, 0.6834], ["Ti", 0.2461, 0.1889, 0.5174], ["Ti", 0.8401, 0.602, 0.7883], ["O", 0.3053, 0.875, 0.468], ["O", 0.5463, 0.1457, 0.7475], ["Ti", 0.4307, 0.4762, 0.4478], ["Ti", 0.2628, 0.5995, 0.6641], ["Ti", 0.9618, 0.9684, 0.4422], ["Ti", 0.3652, 0.3205, 0.6431], ["O", 0.9696, 0.1269, 0.4051], ["O", 0.1267, 0.6512, 0.6658], ["O", 0.1403, 0.3821, 0.5287], ["Ti", 0.7981, 0.2962, 0.5199], ["Ti", 0.5817, 0.3024, 0.7068], ["O", 0.0583, 0.7384, 0.547], ["Ti", 0.7358, 0.8455, 0.3279], ["Ti", 0.2506, 0.4758, 0.8043], ["O", 0.0348, 0.5039, 0.3225], ["O", 0.9103, 0.8677, 0.3744], ["O", 0.2018, 0.7961, 0.7841], ["Ti", 0.9289, 0.1545, 0.3269], ["O", 0.1517, 0.6257, 0.4714], ["O", 0.7005, 0.3932, 0.5188], ["O", 0.431, 0.7485, 0.6643], ["O", 0.4165, 0.1208, 0.3774], ["O", 0.6382, 0.1167, 0.4266], ["O", 0.4568, 0.632, 0.8139], ["Ti", 0.6064, 0.126, 0.3497], ["Ti", 0.1028, 0.766, 0.7185], ["Ti", 0.4199, 0.7727, 0.3101], ["O", 0.7789, 0.6247, 0.5568], ["O", 0.9641, 0.7054, 0.2914], ["Ti", 0.9973, 0.2215, 0.7069], ["O", 0.8341, 0.1631, 0.737], ["N", 0.6703, 0.8723, 0.725], ["N", 0.8968, 0.689, 0.4537], ["Ti", 0.362, 0.7433, 0.4618], ["O", 0.2973, 0.9276, 0.7], ["O", 0.8395, 0.4374, 0.2391], ["O", 0.9675, 0.0095, 0.7196], ["Ti", 0.2787, 0.2389, 0.7641], ["O", 0.1391, 0.2973, 0.7651], ["Ti", 0.3194, 0.03, 0.4427], ["O", 0.644, 0.1379, 0.5507], ["O", 0.3113, 0.5734, 0.2947], ["O", 0.0412, 0.3907, 0.6814], ["O", 0.5795, 0.4166, 0.6302], ["N", 0.9512, 0.3845, 0.4672], ["O", 0.8552, 0.9967, 0.2886], ["N", 0.143, 0.5081, 0.8476], ["O", 0.0881, 0.8756, 0.6518], ["Ti", 0.54, 0.5194, 0.7739], ["Ti", 0.1079, 0.687, 0.3066], ["Ti", 0.0729, 0.5, 0.5361], ["Ti", 0.2572, 0.4257, 0.3333], ["O", 0.7003, 0.9275, 0.3854], ["Ti", 0.092, 0.6326, 0.8323], ["O", 0.8876, 0.6031, 0.6439], ["N", 0.9761, 0.5664, 0.7524], ["N", 0.7989, 0.8996, 0.4864], ["O", 0.7828, 0.7638, 0.663], ["N", 0.5282, 0.6113, 0.7118], ["O", 0.386, 0.7511, 0.3884], ["Ti", 0.5596, 0.9802, 0.5818], ["O", 0.2769, 0.5973, 0.744], ["Ti", 0.885, 0.0367, 0.5599], ["Ti", 0.9478, 0.4848, 0.6821], ["Ti", 0.0529, 0.0364, 0.6474], ["N", 0.5446, 0.8713, 0.4953], ["N", 0.1331, 0.9632, 0.4523], ["N", 0.9062, 0.4129, 0.576], ["Ti", 0.3043, 0.009, 0.6288], ["Ti", 0.4746, 0.7355, 0.753], ["Ti", 0.0337, 0.5153, 0.4054], ["O", 0.4337, 0.1728, 0.6511], ["N", 0.0958, 0.2719, 0.2955], ["O", 0.9558, 0.7761, 0.7511], ["N", 0.967, 0.1356, 0.6259], ["O", 0.9489, 0.9194, 0.5809], ["Ti", 0.3715, 0.9913, 0.7715], ["Ti", 0.4765, 0.3013, 0.359], ["O", 0.522, 0.9716, 0.3152], ["O", 0.6088, 0.0354, 0.6558], ["Ti", 0.0541, 0.2818, 0.4609], ["O", 0.9179, 0.6031, 0.8538], ["O", 0.2139, 0.0957, 0.5889], ["O", 0.4896, 0.9079, 0.772], ["O", 0.752, 0.3605, 0.6713], ["N", 0.0893, 0.715, 0.3843], ["O", 0.3867, 0.9801, 0.8598], ["O", 0.6922, 0.9058, 0.5866], ["Ti", 0.902, 0.6968, 0.3661], ["O", 0.72, 0.662, 0.3376], ["O", 0.8468, 0.1472, 0.5033], ["O", 0.364, 0.3546, 0.5559], ["O", 0.5499, 0.408, 0.4227], ["O", 0.6129, 0.6198, 0.4772], ["N", 0.3643, 0.3809, 0.8218], ["Ti", 0.8192, 0.8339, 0.7338], ["Ti", 0.651, 0.0312, 0.7271], ["N", 0.6192, 0.3036, 0.3141], ["O", 0.2862, 0.0906, 0.7851], ["Ti", 0.6281, 0.7727, 0.5211], ["N", 0.8031, 0.222, 0.3287], ["O", 0.3606, 0.3311, 0.321], ["Ti", 0.3338, 0.5035, 0.568], ["O", 0.5264, 0.6458, 0.5826], ["O", 0.2609, 0.3071, 0.4536], ["O", 0.3806, 0.9388, 0.5847], ["Ti", 0.73, 0.5538, 0.4802], ["O", 0.8467, 0.4944, 0.3815], ["O", 0.7244, 0.6833, 0.7896], ["N", 0.3087, 0.4539, 0.6439], ["O", 0.4137, 0.5321, 0.3839], ["O", 0.6692, 0.4451, 0.7656], ["O", 0.132, 0.4132, 0.3981], ["O", 0.3802, 0.1579, 0.496], ["N", 0.4382, 0.3514, 0.7218], ["O", 0.2792, 0.7845, 0.2783], ["Ti", 0.7023, 0.0078, 0.4534], ["Ti", 0.0878, 0.7741, 0.4666], ["Ti", 0.7395, 0.4611, 0.6003], ["O", 0.0515, 0.1209, 0.5044], ["Ti", 0.948, 0.7546, 0.5958], ["O", 0.5791, 0.7762, 0.2892], ["H", 0.6507, 0.5898, 0.3155], ["H", 0.5952, 0.2914, 0.2717], ["H", 0.1215, 0.2329, 0.2616], ["H", 0.8451, 0.3752, 0.2129], ["H", 0.3836, 0.3674, 0.8629], ["H", 0.4625, 0.9687, 0.8691], ["H", 0.3029, 0.8915, 0.8749], ["H", 0.231, 0.7257, 0.9179]]}, "definitions": "The barrier for holes is the channel's valence edge less the insulator's, and that for electrons is the insulator's conduction edge less the channel's. By our own rule, the glass's valence edge passes over one filled level for every 20 anions, which in oxides usually puts it 0.2 to 0.7 eV under the highest, and with nitrogen can put it further. Its conduction edge passes over up to as many empty levels that are spread over fewer than ten atoms.", "run_times": ["r²SCAN and HSE06 on the channel in our DFT code, 2 runs (3 to 12 atoms): 10 to 58 s each on 16 vCPUs (AMD EPYC).", "melt, quench and vibrations of the glass with PET-MAD, 6 runs (107 atoms): 2,569 to 3,257 s each on 4 vCPUs (AMD EPYC).", "r²SCAN relaxation of the glass in our DFT code, 6 runs (107 atoms): 249 to 757 s each on 16 vCPUs (AMD EPYC).", "levels of the glass in our DFT code, once with HSE06 and twice with dielectric-dependent PBE0, 6 runs (107 atoms): 299 to 1,063 s each on 16 vCPUs (AMD EPYC, Intel Xeon).", "melt and quench of the film with PET-MAD, 16 runs (138 atoms): 1,024 to 2,272 s each on 4 vCPUs (AMD EPYC, Intel Xeon).", "relaxation of the sheet on the film with PET-MAD and D3, 16 runs (174 atoms): 271 to 830 s each on 4 vCPUs (AMD EPYC, Intel Xeon).", "r²SCAN+rVV10 relaxation of the stack in our DFT code, 16 runs (174 atoms): 95 to 164 s each on 16 vCPUs (AMD EPYC, Intel Xeon)."]}